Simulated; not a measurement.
{"formula": "Ca2IrC2", "space_group": "P-3m1", "property": "Mössbauer parameters", "of": {"nucleus": "193Ir"}, "method": {"name": "r²SCAN", "program": "dft", "known_error": "These runs use's own PAW data, which differ from the ground state's."}, "notes": ["Spin–orbit coupling is left out, which can move the gradients at and beside Ir. In our tests it moved some heavy elements' by next to nothing, and Bi's in Bi₂Se₃ by over half."], "structure": {"cell": {"a": 4.49, "c": 5.282}, "sites": [["Ca", "2d", "1/3", "2/3", 0.2484], ["Ir", "1a", 0, 0, 0], ["C", "2c", 0, 0, 0.3759]], "relaxed_in": "r²SCAN", "starting_structure": "a guess, made by putting other elements into another crystal's structure, and relaxing or resizing it with learned potentials"}, "values": {"sites": {"Ir": {"isomer_shift_mm_per_s": 1.43, "quadrupole_splitting_mm_per_s": -10.32, "Vzz_1e21_V_per_m2": -66.9, "asymmetry": 0, "Vzz_axis": "along c (towards a neighbouring C)"}}}, "ground_state": {"method": "r²SCAN", "program": "dft", "energy_above_hull_meV_per_atom": 0, "magnetic_order": "none"}, "notes_on_the_results": {"notes": ["The parameters are for atoms at rest. Velocities are for the γ ray of 73 keV. The splitting has the sign of eQVzz, for the ground level's tabulated quadrupole moment Q of +751 mb (Stone, IAEA, INDC(NDS)-0833, 2021).", "By Löwdin's projections in the DFT code, Ir's d orbitals hold 8.08 electrons, and dxy + dx²−y² − (dxz + dyz)/2 − dz² is +0.60, with z along the axis of Vzz. These counts move charge from anions to cations, so they compare only between sites with like neighbours, and to about 0.03 electron. A positive imbalance makes Vzz more positive, but uneven p orbitals, which aren't counted, often outweigh it.", "The isomer shift is against Ir metal, from the density at the nucleus by a straight line that is fitted to the measured shifts of 7 sites. So few sites make the known error itself unsure, and five of them are complex ions, which we calculated in salts of our own choice.", "The remaining notes are on the crystal's structure and ground state.", "The crystal's relaxation began in space group C2/c with 10 atoms in the primitive cell, and ended within 0.03 Å of the higher symmetry of space group P-3m1."]}, "run_times": {"this_property": ["r²SCAN single point with electric field gradients (5 atoms, 5,184 k-points): 41 s on 4 vCPUs (Intel Xeon).", "r²SCAN single point with electric field gradients on a coarser k-mesh as a check (5 atoms, 2,304 k-points): 22 s on 4 vCPUs (Intel Xeon).", "r²SCAN single point (5 atoms, 1,152 k-points): 10 s on 4 vCPUs (AMD EPYC).", "Together these used 4.9 vCPU-minutes."]}}